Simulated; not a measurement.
{"formula": "K2CaSnBr6", "space_group": "R3", "property": "electric field gradients and quadrupole couplings", "method": {"name": "r²SCAN+rVV10", "program": "dft", "known_error": "In our tests on 74 crystals, 83 quadrupole couplings of various elements lay typically 10% from the measured ones, and within 25% four times in five, though small ones can be far off."}, "notes": ["The gradients are for atoms at rest. Vzz is the tensor's principal value of largest size. A coupling is the size of eQVzz/h, for the isotope's tabulated quadrupole moment Q (Stone, IAEA, INDC(NDS)-0833, 2021). A site's number counts its element's sites in the structure's order.", "Spin–orbit coupling is left out, which can move the gradients at and beside Sn. In our tests it moved some heavy elements' by next to nothing, and Bi's in Bi₂Se₃ by over half.", "The remaining notes are on the crystal's structure and ground state.", "The gap of a halide in r²SCAN+rVV10 is typically 25 to 35% too narrow, by our tests.", "With spin–orbit coupling a gap in r²SCAN+rVV10 is usually too narrow, so it needn't be nearer the real one than the gap without."], "values": {"sites": {"K1": {"Vzz_1e21_V_per_m2": 1.02, "asymmetry": 0.0, "isotope": "39K", "quadrupole_coupling_size_MHz": 1.48, "highest_NQR_line_MHz": 0.741}, "K2": {"Vzz_1e21_V_per_m2": 0.93, "asymmetry": 0.0, "isotope": "39K", "quadrupole_coupling_size_MHz": 1.36, "highest_NQR_line_MHz": 0.681}, "Ca": {"Vzz_1e21_V_per_m2": 0.33, "asymmetry": 0.0, "isotope": "43Ca", "quadrupole_coupling_size_MHz": 0.327, "highest_NQR_line_MHz": 0.07}, "Sn": {"Vzz_1e21_V_per_m2": 0.76, "asymmetry": 0.0}, "Br1": {"Vzz_1e21_V_per_m2": 13.8, "asymmetry": 0.12, "Vzz_axis": "towards a neighbouring Sn", "isotope": "79Br", "quadrupole_coupling_size_MHz": 103, "highest_NQR_line_MHz": 51.6}, "Br2": {"Vzz_1e21_V_per_m2": 14.3, "asymmetry": 0.11, "Vzz_axis": "towards a neighbouring Sn", "isotope": "79Br", "quadrupole_coupling_size_MHz": 106, "highest_NQR_line_MHz": 53.4}}}, "structure": {"cell": {"a": 7.894, "c": 19.509}, "sites": [["K", "3a", 0, 0, 0], ["K", "3a", 0, 0, 0.4978], ["Ca", "3a", 0, 0, 0.7162], ["Sn", "3a", 0, 0, 0.2169], ["Br", "9b", 0.0677, 0.7278, 0.7914], ["Br", "9b", 0.0721, 0.3525, 0.2926]], "relaxed_in": "r²SCAN+rVV10", "starting_structure": "a calculated one from the Alexandria database"}, "ground_state": {"method": "r²SCAN+rVV10", "program": "dft", "energy_above_hull_meV_per_atom": 45, "magnetic_order": "none"}, "notes_on_the_results": {"notes": ["By Löwdin's projections, Br1's p orbital along the axis of Vzz holds 1.74 electrons, and the two across it 1.91 each on average; Br2's p orbital along the axis of Vzz holds 1.73 electrons, and the two across it 1.91 each on average. These counts move charge from anions to cations, so they compare only between sites with like neighbours, and to about 0.03 electron. In our tests an imbalance of under 0.2 electron followed the gradient poorly."]}, "run_times": {"this_property": ["r²SCAN+rVV10 single point with electric field gradients (10 atoms, 5×5×5 k-mesh): 44 s on 4 vCPUs (Intel Xeon).", "r²SCAN+rVV10 single point (10 atoms, 5×5×5 k-mesh): 51 s on 4 vCPUs (Intel Xeon).", "Together these used 6.3 vCPU-minutes."]}}